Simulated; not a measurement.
{"formula": "Bi3O4F", "space_group": "C2/c", "property": "effective masses", "method": {"name": "r²SCAN without spin–orbit coupling or phonons, as the bare bands' conductivity masses, averaged over each edge's carriers at 300 K", "program": "The DFT code and BoltzTraP2 26.3.1", "known_error": "Without spin–orbit coupling, masses in compounds of Tl, Pb, Bi, Po or At can be far off, and in our tests on two lead chalcogenides were about four times the measured ones or more."}, "notes": ["A carrier's mass is the harmonic mean over directions.", "The distance to the next band is the least at one k-point, among the states within 0.1 eV of the edge.", "Spin–orbit coupling on its heavy atoms can change the masses markedly.", "Coordinates of k are in the reciprocal axes of the conventional cell.", "The remaining notes are on the crystal's structure and ground state.", "With spin–orbit coupling a gap in r²SCAN is usually too narrow, so it needn't be nearer the real one than the gap without."], "caution": "The crystal's structure or ground state is in some doubt; see the notes after the results.", "values": {"electron_mass_mₑ": 0.62, "electron_masses_by_direction_mₑ": {"at 20° from c": 0.4, "along b": 0.52, "at 12° from [101]": 2.1}, "electron_density_of_states_mass_mₑ": 0.76, "effective_density_of_conduction_states_at_300_K_per_cm3": 1.7e+19, "conduction_bottom_at": "zone-boundary point k = (1, 0, 0)", "distance_to_the_next_conduction_band_eV": 0.26, "hole_mass_mₑ": 2.7, "hole_masses_by_direction_mₑ": {"at 2° from c": 1.3, "along b": 4.0, "at 2° from the normal to the bc plane": 10}, "hole_density_of_states_mass_mₑ": 4.7, "effective_density_of_valence_states_at_300_K_per_cm3": 2.6e+20, "valence_top_at": "zone-boundary point k = (0.5, 0.5, 0)", "distance_to_the_next_valence_band_eV": 0.42}, "structure": {"cell": {"a": 17.566, "b": 5.648, "c": 5.762, "beta": 100.19}, "sites": [["Bi", "4e", 0, 0.7091, 0.25], ["Bi", "8f", 0.1567, 0.2093, 0.2829], ["O", "8f", 0.07, 0.4327, 0.111], ["O", "8f", 0.1013, 0.0448, 0.5485], ["F", "4c", 0.25, 0.25, 0]], "relaxed_in": "r²SCAN", "starting_structure": "a calculated one from the Materials Project"}, "ground_state": {"method": "r²SCAN", "program": "dft", "energy_above_hull_meV_per_atom": 31, "magnetic_order": "none"}, "notes_on_the_results": {"notes": ["The remaining notes are on the crystal's structure and ground state.", "Another structure of this formula, one from the Materials Project in space group P2/c, lies 17 meV per atom below the crystal.", "Without spin–orbit coupling, a wide gap in r²SCAN of an oxide of Bi is typically within about 10% of the measured edge of absorption."]}, "run_times": {"this_property": ["r²SCAN single point with band energies, 5 runs (16 atoms, 36 k-points): from 9 s (bands at 58 k-points) to 25 s (bands at 320 k-points) on 16 vCPUs (AMD EPYC), summing to 80 s.", "r²SCAN single point with band energies (16 atoms, 36 k-points, bands at 35 k-points): 61 s on 4 vCPUs (Intel Xeon).", "BoltzTraP2, band interpolation and Boltzmann transport (16 atoms, 4 bands, 606 irreducible k-points): 36 s on 4 vCPUs (AMD EPYC).", "Together these used 28 vCPU-minutes."]}}